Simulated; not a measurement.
{"series": "A molecule breaks one of a surface atom's bonds (the etchant: HBr; the proton's relay: none; the surface: Ge(100)-(2×1), with one H on each dimer atom; the site: 1; the bond: to *GeH (a dimer bond); the atom's bonds to the solid: 3)", "what_changes": "the atom's end groups", "about": "These values are gathered from the members' own records, and the series may have further members that aren't given here. A pair of members is compared in the methods that have both. The methods disagree on it if two put it in opposite orders, each by more than any stated margin, and it's otherwise too close to tell if one is within that margin. Signs are counted likewise. A percentage is null where the mean size is within the margin. Agreement between methods doesn't show that they're right.", "quantities": [{"quantity": "the barrier from the lowest earlier minimum on the surface to the saddle, in eV", "methods_and_checks": ["Plane-wave PAW DFT on slabs in VASP 6.6.1, with no zero-point terms. A learned potential proposed the structures, r²SCAN+rVV10 converged them, and any other method is a single point on those. Where 17 saddles from the same search were set against experiments, mostly for small molecules on silicon and metals, r²SCAN+rVV10's energy from the gas was off by 0.38 eV on average (70% of their mean size), and too low in 16. Against seven measured activation energies of eliminations from silanes, halodisilanes and germanes in the gas, r²SCAN+rVV10 with zero-point terms was off by 0.18 eV on average (8%), and missed our mark on the changes between like reactions (0.28 eV off, or about 100% of their mean size). On those molecules ωB97M-V (7%) and CCSD(T) (5%) met our marks. The highest step of one atom's removal didn't predict the measured activation energies of eight whole etches of Si and SiO₂, and missed our mark. Three of those, all by halogens or their atoms, had a stage for which no path to a stable product was found, and the other five were off by 0.8 eV on average (about 80%). These checks, and any counts of repeated searches, are from calculations in our DFT code, another code. The quickest 26 of 28 steps that were searched afresh in both codes had the same sort of outcome, though in one a search found only a part of the path. Their r²SCAN+rVV10 barriers and other energies differed by a mean 0.018 eV (under 2%), and by at most 0.05 eV but for two reaction energies (0.13 and 0.28 eV), whose searches probably found different products. The other 2 weren't compared. RPBE has no dispersion term, so can put a state that dispersion binds, as it does a large adsorbed molecule, far too high. The methods' agreement is therefore also counted without it. A value “on a cluster” is a hybrid's on the slab, corrected to the named method on a cluster that is cut from it, and so isn't independent of that hybrid's."], "members": [{"member": "Br", "r²SCAN+rVV10": 1.28, "HSE06-D3(BJ)": 1.38, "rev-vdW-DF2": 1.16, "RPBE": 1.46, "ωB97M-V on a cluster": 1.53}, {"member": "H", "note": "Its own record lists a doubt.", "r²SCAN+rVV10": 1.2, "HSE06-D3(BJ)": 1.32, "rev-vdW-DF2": 1.1, "RPBE": 1.22}], "agreement": {"margin": 0.03, "all methods but RPBE and ωB97M-V on a cluster": {"on_each_member's_sign": {"agree": 2, "disagree": 0}, "on_each_pair's_order": {"agree": 1, "disagree": 0}}, "all methods": {"on_each_member's_sign": {"agree": 2, "disagree": 0}, "on_each_pair's_order": {"agree": 1, "disagree": 0}}, "HSE06-D3(BJ) against r²SCAN+rVV10": {"on_each_member's_sign": {"agree": 2, "disagree": 0}, "on_each_pair's_order": {"agree": 1, "disagree": 0}, "mean_difference": 0.11, "mean_absolute_difference_as_percent_of_the_mean_size": 8.9, "mean_absolute_difference_in_changes_between_members_as_percent_of_their_mean_size": 25.0}, "rev-vdW-DF2 against r²SCAN+rVV10": {"on_each_member's_sign": {"agree": 2, "disagree": 0}, "on_each_pair's_order": {"agree": 1, "disagree": 0}, "mean_difference": -0.11, "mean_absolute_difference_as_percent_of_the_mean_size": 8.9, "mean_absolute_difference_in_changes_between_members_as_percent_of_their_mean_size": 25.0}, "RPBE against r²SCAN+rVV10": {"on_each_member's_sign": {"agree": 2, "disagree": 0}, "on_each_pair's_order": {"agree": 1, "disagree": 0}, "mean_difference": 0.1, "mean_absolute_difference_as_percent_of_the_mean_size": 8.1, "mean_absolute_difference_in_changes_between_members_as_percent_of_their_mean_size": 200.0}}}, {"quantity": "the largest rise on the whole way from the reactants to the products, any desorption included, in eV", "methods_and_checks": ["Plane-wave PAW DFT on slabs in VASP 6.6.1, with no zero-point terms. A learned potential proposed the structures, r²SCAN+rVV10 converged them, and any other method is a single point on those. Where 17 saddles from the same search were set against experiments, mostly for small molecules on silicon and metals, r²SCAN+rVV10's energy from the gas was off by 0.38 eV on average (70% of their mean size), and too low in 16. Against seven measured activation energies of eliminations from silanes, halodisilanes and germanes in the gas, r²SCAN+rVV10 with zero-point terms was off by 0.18 eV on average (8%), and missed our mark on the changes between like reactions (0.28 eV off, or about 100% of their mean size). On those molecules ωB97M-V (7%) and CCSD(T) (5%) met our marks. The highest step of one atom's removal didn't predict the measured activation energies of eight whole etches of Si and SiO₂, and missed our mark. Three of those, all by halogens or their atoms, had a stage for which no path to a stable product was found, and the other five were off by 0.8 eV on average (about 80%). These checks, and any counts of repeated searches, are from calculations in our DFT code, another code. The quickest 26 of 28 steps that were searched afresh in both codes had the same sort of outcome, though in one a search found only a part of the path. Their r²SCAN+rVV10 barriers and other energies differed by a mean 0.018 eV (under 2%), and by at most 0.05 eV but for two reaction energies (0.13 and 0.28 eV), whose searches probably found different products. The other 2 weren't compared. RPBE has no dispersion term, so can put a state that dispersion binds, as it does a large adsorbed molecule, far too high. The methods' agreement is therefore also counted without it. A value “on a cluster” is a hybrid's on the slab, corrected to the named method on a cluster that is cut from it, and so isn't independent of that hybrid's."], "members": [{"member": "Br", "r²SCAN+rVV10": 1.28, "HSE06-D3(BJ)": 1.38, "rev-vdW-DF2": 1.16, "RPBE": 1.51, "ωB97M-V on a cluster": 1.53}, {"member": "H", "note": "Its own record lists a doubt.", "r²SCAN+rVV10": 1.2, "HSE06-D3(BJ)": 1.32, "rev-vdW-DF2": 1.1, "RPBE": 1.39}], "agreement": {"margin": 0.03, "all methods but RPBE and ωB97M-V on a cluster": {"on_each_member's_sign": {"agree": 2, "disagree": 0}, "on_each_pair's_order": {"agree": 1, "disagree": 0}}, "all methods": {"on_each_member's_sign": {"agree": 2, "disagree": 0}, "on_each_pair's_order": {"agree": 1, "disagree": 0}}, "HSE06-D3(BJ) against r²SCAN+rVV10": {"on_each_member's_sign": {"agree": 2, "disagree": 0}, "on_each_pair's_order": {"agree": 1, "disagree": 0}, "mean_difference": 0.11, "mean_absolute_difference_as_percent_of_the_mean_size": 8.9, "mean_absolute_difference_in_changes_between_members_as_percent_of_their_mean_size": 25.0}, "rev-vdW-DF2 against r²SCAN+rVV10": {"on_each_member's_sign": {"agree": 2, "disagree": 0}, "on_each_pair's_order": {"agree": 1, "disagree": 0}, "mean_difference": -0.11, "mean_absolute_difference_as_percent_of_the_mean_size": 8.9, "mean_absolute_difference_in_changes_between_members_as_percent_of_their_mean_size": 25.0}, "RPBE against r²SCAN+rVV10": {"on_each_member's_sign": {"agree": 2, "disagree": 0}, "on_each_pair's_order": {"agree": 1, "disagree": 0}, "mean_difference": 0.21, "mean_absolute_difference_as_percent_of_the_mean_size": 16.9, "mean_absolute_difference_in_changes_between_members_as_percent_of_their_mean_size": 50.0}}}, {"quantity": "the saddle's energy from the gas, in eV", "methods_and_checks": ["Plane-wave PAW DFT on slabs in VASP 6.6.1, with no zero-point terms. A learned potential proposed the structures, r²SCAN+rVV10 converged them, and any other method is a single point on those. Where 17 saddles from the same search were set against experiments, mostly for small molecules on silicon and metals, r²SCAN+rVV10's energy from the gas was off by 0.38 eV on average (70% of their mean size), and too low in 16. Against seven measured activation energies of eliminations from silanes, halodisilanes and germanes in the gas, r²SCAN+rVV10 with zero-point terms was off by 0.18 eV on average (8%), and missed our mark on the changes between like reactions (0.28 eV off, or about 100% of their mean size). On those molecules ωB97M-V (7%) and CCSD(T) (5%) met our marks. The highest step of one atom's removal didn't predict the measured activation energies of eight whole etches of Si and SiO₂, and missed our mark. Three of those, all by halogens or their atoms, had a stage for which no path to a stable product was found, and the other five were off by 0.8 eV on average (about 80%). These checks, and any counts of repeated searches, are from calculations in our DFT code, another code. The quickest 26 of 28 steps that were searched afresh in both codes had the same sort of outcome, though in one a search found only a part of the path. Their r²SCAN+rVV10 barriers and other energies differed by a mean 0.018 eV (under 2%), and by at most 0.05 eV but for two reaction energies (0.13 and 0.28 eV), whose searches probably found different products. The other 2 weren't compared. RPBE has no dispersion term, so can put a state that dispersion binds, as it does a large adsorbed molecule, far too high. The methods' agreement is therefore also counted without it. A value “on a cluster” is a hybrid's on the slab, corrected to the named method on a cluster that is cut from it, and so isn't independent of that hybrid's."], "members": [{"member": "Br", "r²SCAN+rVV10": 1.03, "HSE06-D3(BJ)": 1.08, "rev-vdW-DF2": 0.89, "RPBE": 1.51, "ωB97M-V on a cluster": 1.3}, {"member": "H", "note": "Its own record lists a doubt.", "r²SCAN+rVV10": 0.99, "HSE06-D3(BJ)": 1.03, "rev-vdW-DF2": 0.88, "RPBE": 1.39, "ωB97M-V on a cluster": 1.23}], "agreement": {"margin": 0.03, "all methods but RPBE and ωB97M-V on a cluster": {"on_each_member's_sign": {"agree": 2, "disagree": 0}, "on_each_pair's_order": {"agree": 0, "disagree": 0, "too_close_to_tell": 1}}, "all methods": {"on_each_member's_sign": {"agree": 2, "disagree": 0}, "on_each_pair's_order": {"agree": 0, "disagree": 0, "too_close_to_tell": 1}}, "HSE06-D3(BJ) against r²SCAN+rVV10": {"on_each_member's_sign": {"agree": 2, "disagree": 0}, "on_each_pair's_order": {"agree": 1, "disagree": 0}, "mean_difference": 0.045, "mean_absolute_difference_as_percent_of_the_mean_size": 4.5, "mean_absolute_difference_in_changes_between_members_as_percent_of_their_mean_size": 25.0}, "rev-vdW-DF2 against r²SCAN+rVV10": {"on_each_member's_sign": {"agree": 2, "disagree": 0}, "on_each_pair's_order": {"agree": 0, "disagree": 0, "too_close_to_tell": 1}, "mean_difference": -0.125, "mean_absolute_difference_as_percent_of_the_mean_size": 12.4, "mean_absolute_difference_in_changes_between_members_as_percent_of_their_mean_size": 75.0}, "RPBE against r²SCAN+rVV10": {"on_each_member's_sign": {"agree": 2, "disagree": 0}, "on_each_pair's_order": {"agree": 1, "disagree": 0}, "mean_difference": 0.44, "mean_absolute_difference_as_percent_of_the_mean_size": 43.6, "mean_absolute_difference_in_changes_between_members_as_percent_of_their_mean_size": 200.0}, "ωB97M-V on a cluster against r²SCAN+rVV10": {"on_each_member's_sign": {"agree": 2, "disagree": 0}, "on_each_pair's_order": {"agree": 1, "disagree": 0}, "mean_difference": 0.255, "mean_absolute_difference_as_percent_of_the_mean_size": 25.2, "mean_absolute_difference_in_changes_between_members_as_percent_of_their_mean_size": 75.0}}}, {"quantity": "the adsorption energy, in eV", "methods_and_checks": ["Plane-wave PAW DFT on slabs in VASP 6.6.1, with no zero-point terms. A learned potential proposed the structures, r²SCAN+rVV10 converged them, and any other method is a single point on those. Where 17 saddles from the same search were set against experiments, mostly for small molecules on silicon and metals, r²SCAN+rVV10's energy from the gas was off by 0.38 eV on average (70% of their mean size), and too low in 16. Against seven measured activation energies of eliminations from silanes, halodisilanes and germanes in the gas, r²SCAN+rVV10 with zero-point terms was off by 0.18 eV on average (8%), and missed our mark on the changes between like reactions (0.28 eV off, or about 100% of their mean size). On those molecules ωB97M-V (7%) and CCSD(T) (5%) met our marks. The highest step of one atom's removal didn't predict the measured activation energies of eight whole etches of Si and SiO₂, and missed our mark. Three of those, all by halogens or their atoms, had a stage for which no path to a stable product was found, and the other five were off by 0.8 eV on average (about 80%). These checks, and any counts of repeated searches, are from calculations in our DFT code, another code. The quickest 26 of 28 steps that were searched afresh in both codes had the same sort of outcome, though in one a search found only a part of the path. Their r²SCAN+rVV10 barriers and other energies differed by a mean 0.018 eV (under 2%), and by at most 0.05 eV but for two reaction energies (0.13 and 0.28 eV), whose searches probably found different products. The other 2 weren't compared. RPBE has no dispersion term, so can put a state that dispersion binds, as it does a large adsorbed molecule, far too high. The methods' agreement is therefore also counted without it. A value “on a cluster” is a hybrid's on the slab, corrected to the named method on a cluster that is cut from it, and so isn't independent of that hybrid's."], "members": [{"member": "Br", "r²SCAN+rVV10": -0.25, "HSE06-D3(BJ)": -0.3, "rev-vdW-DF2": -0.27, "RPBE": 0.05, "ωB97M-V on a cluster": -0.23}, {"member": "H", "note": "Its own record lists a doubt.", "r²SCAN+rVV10": -0.21, "HSE06-D3(BJ)": -0.29, "rev-vdW-DF2": -0.22, "RPBE": 0.17}], "agreement": {"margin": 0.03, "all methods but RPBE and ωB97M-V on a cluster": {"on_each_member's_sign": {"agree": 2, "disagree": 0}, "on_each_pair's_order": {"agree": 0, "disagree": 0, "too_close_to_tell": 1}}, "all methods": {"on_each_member's_sign": {"agree": 0, "disagree": 2}, "on_each_pair's_order": {"agree": 0, "disagree": 0, "too_close_to_tell": 1}}, "HSE06-D3(BJ) against r²SCAN+rVV10": {"on_each_member's_sign": {"agree": 2, "disagree": 0}, "on_each_pair's_order": {"agree": 0, "disagree": 0, "too_close_to_tell": 1}, "mean_difference": -0.065, "mean_absolute_difference_as_percent_of_the_mean_size": 28.3, "mean_absolute_difference_in_changes_between_members_as_percent_of_their_mean_size": 75.0}, "rev-vdW-DF2 against r²SCAN+rVV10": {"on_each_member's_sign": {"agree": 2, "disagree": 0}, "on_each_pair's_order": {"agree": 1, "disagree": 0}, "mean_difference": -0.015, "mean_absolute_difference_as_percent_of_the_mean_size": 6.5, "mean_absolute_difference_in_changes_between_members_as_percent_of_their_mean_size": 25.0}, "RPBE against r²SCAN+rVV10": {"on_each_member's_sign": {"agree": 0, "disagree": 2}, "on_each_pair's_order": {"agree": 1, "disagree": 0}, "mean_difference": 0.34, "mean_absolute_difference_as_percent_of_the_mean_size": 147.8, "mean_absolute_difference_in_changes_between_members_as_percent_of_their_mean_size": 200.0}}}, {"quantity": "the reaction energy, in eV", "methods_and_checks": ["Plane-wave PAW DFT on slabs in VASP 6.6.1, with no zero-point terms. A learned potential proposed the structures, r²SCAN+rVV10 converged them, and any other method is a single point on those. Where 17 saddles from the same search were set against experiments, mostly for small molecules on silicon and metals, r²SCAN+rVV10's energy from the gas was off by 0.38 eV on average (70% of their mean size), and too low in 16. Against seven measured activation energies of eliminations from silanes, halodisilanes and germanes in the gas, r²SCAN+rVV10 with zero-point terms was off by 0.18 eV on average (8%), and missed our mark on the changes between like reactions (0.28 eV off, or about 100% of their mean size). On those molecules ωB97M-V (7%) and CCSD(T) (5%) met our marks. The highest step of one atom's removal didn't predict the measured activation energies of eight whole etches of Si and SiO₂, and missed our mark. Three of those, all by halogens or their atoms, had a stage for which no path to a stable product was found, and the other five were off by 0.8 eV on average (about 80%). These checks, and any counts of repeated searches, are from calculations in our DFT code, another code. The quickest 26 of 28 steps that were searched afresh in both codes had the same sort of outcome, though in one a search found only a part of the path. Their r²SCAN+rVV10 barriers and other energies differed by a mean 0.018 eV (under 2%), and by at most 0.05 eV but for two reaction energies (0.13 and 0.28 eV), whose searches probably found different products. The other 2 weren't compared. RPBE has no dispersion term, so can put a state that dispersion binds, as it does a large adsorbed molecule, far too high. The methods' agreement is therefore also counted without it. A value “on a cluster” is a hybrid's on the slab, corrected to the named method on a cluster that is cut from it, and so isn't independent of that hybrid's."], "members": [{"member": "Br", "note": "It's to the lowest product found. The path's own is -0.06 eV in r²SCAN+rVV10.", "r²SCAN+rVV10": -0.46, "HSE06-D3(BJ)": -0.54, "rev-vdW-DF2": -0.43, "RPBE": 0.34}, {"member": "H", "note": "Its own record lists a doubt.", "r²SCAN+rVV10": -0.72, "HSE06-D3(BJ)": -0.79, "rev-vdW-DF2": -0.69, "RPBE": -0.24, "ωB97M-V on a cluster": -0.78}], "agreement": {"margin": 0.03, "all methods but RPBE and ωB97M-V on a cluster": {"on_each_member's_sign": {"agree": 2, "disagree": 0}, "on_each_pair's_order": {"agree": 1, "disagree": 0}}, "all methods": {"on_each_member's_sign": {"agree": 1, "disagree": 1}, "on_each_pair's_order": {"agree": 1, "disagree": 0}}, "HSE06-D3(BJ) against r²SCAN+rVV10": {"on_each_member's_sign": {"agree": 2, "disagree": 0}, "on_each_pair's_order": {"agree": 1, "disagree": 0}, "mean_difference": -0.075, "mean_absolute_difference_as_percent_of_the_mean_size": 12.7, "mean_absolute_difference_in_changes_between_members_as_percent_of_their_mean_size": 3.8}, "rev-vdW-DF2 against r²SCAN+rVV10": {"on_each_member's_sign": {"agree": 2, "disagree": 0}, "on_each_pair's_order": {"agree": 1, "disagree": 0}, "mean_difference": 0.03, "mean_absolute_difference_as_percent_of_the_mean_size": 5.1, "mean_absolute_difference_in_changes_between_members_as_percent_of_their_mean_size": 0.0}, "RPBE against r²SCAN+rVV10": {"on_each_member's_sign": {"agree": 1, "disagree": 1}, "on_each_pair's_order": {"agree": 1, "disagree": 0}, "mean_difference": 0.64, "mean_absolute_difference_as_percent_of_the_mean_size": 108.5, "mean_absolute_difference_in_changes_between_members_as_percent_of_their_mean_size": 123.1}}}]}